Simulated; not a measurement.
{"formula": "CaTi2O4", "space_group": "Cmcm", "property": "core-level binding energy in X-ray photoemission", "of": {"line": "Ca 2p3/2"}, "method": {"name": "r²SCAN+U (U = 1.4 eV on Ti) without the valence electrons' spin–orbit coupling, with a core electron taken out of one atom in a supercell of 84 atoms, and the valence electrons relaxed (ΔSCF)", "program": "dft", "known_error": "We have set no line with a U against a measurement. Without one, r²SCAN's own energies in crystals with a gap were usually too high, by up to 1.3 eV for a 1s line and 3.8 for others."}, "notes": ["The spins were started in the crystal's antiferromagnetic order.", "Counted from the valence band's top, an energy tells as much of that top as of the atom's charge, and a spectrum that is counted from the Fermi level would lie higher.", "The energies are the calculation's own, with no measured line to set their scale. In the supercell, the DFT code's search for a lower state of the electrons was off. Satellites, vibrations and surfaces are left out.", "The remaining notes are on the crystal's structure and ground state.", "r²SCAN+U can choose the wrong magnetic order, or give one to a crystal that really has none.", "A U can give moments to a compound with one d electron that really has none, as it does the metal SrVO₃, and VO₂, whose ions really pair."], "caution": "The crystal's structure or ground state is in some doubt; see the notes after the results.", "structure": {"cell": {"a": 3.094, "b": 10.025, "c": 9.986}, "sites": [["Ca", "4c", 0, 0.1142, 0.25], ["Ti", "8f", 0, 0.368, 0.0678], ["O", "4a", 0, 0, 0], ["O", "4c", 0, 0.4408, 0.25], ["O", "8f", 0, 0.2722, 0.6072]], "relaxed_in": "r²SCAN+U (U = 1.4 eV on Ti)", "starting_structure": "a measured one from the Crystallography Open Database"}, "values": {"binding_energy_from_the_valence_band_top_eV": 347.97, "counted_from": "the valence band's top"}, "ground_state": {"method": "r²SCAN+U", "program": "dft", "energy_above_hull_meV_per_atom": 0, "magnetic_order": "antiferromagnetic"}, "notes_on_the_results": {"notes": ["The same calculation in plain r²SCAN gives 348.41 eV.", "The hole leaves the supercell charged. The DFT code adds 0.43 eV for its periodic images, with the electrons' permittivity of 4.8 to 4.9 that it gives in PBEsol+U.", "The remaining notes are on the crystal's structure and ground state.", "Only estimates put some other structures of this formula higher, so one may still be lower. They rest on stored DFT results in the DFT code's r²SCAN+U+rVV10, shifted by a fit to the scale of the DFT code's r²SCAN+U. Only the shift depends on structures that a learned potential relaxed.", "The lowest calculated mixture of competing phases rests on the fitted energy of Ti, with which that metal's compounds are usually off by 0.1 eV for each of its atoms, and seldom by over 0.3. Alloys and other metal-rich compounds of Ti are left out in r²SCAN+U, and one of them might lower the mixture."]}, "run_times": {"this_property": ["r²SCAN+U single point (28 atoms, 36 k-points, spin-polarised): 9 s on 16 vCPUs (AMD EPYC).", "PBEsol+U DFPT permittivity and Born charges with their ground state (28 atoms, 60 k-points, 144-point k-mesh for the field's response in a reduced basis, spin-polarised): 7.1 min on 16 vCPUs (AMD EPYC).", "pydefect, image-charge correction: 1 s on 4 vCPUs (AMD EPYC).", "r²SCAN+U ΔSCF core-level binding energy from a ground state and a core-hole run (84 atoms, 12 k-points, spin-polarised): 5.5 min on 16 vCPUs (AMD EPYC).", "r²SCAN single point (28 atoms, 36 k-points, spin-polarised): 19 s on 16 vCPUs (AMD EPYC).", "r²SCAN ΔSCF core-level binding energy from a ground state and a core-hole run (84 atoms, 12 k-points, spin-polarised): 6.7 min on 16 vCPUs (AMD EPYC).", "Together these used 5.3 vCPU-hours."]}}